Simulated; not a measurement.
{"series": "Core levels after adsorption of the methylaluminium chlorides on bare anatase TiO₂(101)", "what_changes": "the number of Cl", "about": "These values are gathered from the members' own records, and the series may have further members that aren't given here. A pair of members is compared in the methods that have both. The methods disagree on it if two put it in opposite orders, each by more than any stated margin, and it's otherwise too close to tell if one is within that margin. Signs are counted likewise. A percentage is null where the mean size is within the margin. Agreement between methods doesn't show that they're right.", "quantities": [{"quantity": "Al 2p3/2 binding energy from the clean face's vacuum level, in eV", "methods_and_checks": ["Plane-wave PAW DFT in VASP 6.6.1, as the difference of total energies with and without a core hole, corrected on a surface for the hole's periodic images. Each functional takes the same structure, which r²SCAN+rVV10 in our DFT code relaxed, mostly from a learned potential's proposal. Each element's binding energies are tied to one measured line, so the functionals' agreement on their size shows little, and it's their changes between members that test them. The runs have a frozen core, and on our test molecules r²SCAN's 2p shifts of Al, Si, P and S were on average 6 to 7% larger than all-electron PySCF's, by up to 0.6 eV, and some metals' were off by as large a share or more. A small shift whose initial- and final-state parts nearly cancel can be off by a larger one. A member with unlike atoms of an element gives the sort that its note names. Unless the quantity names an element, that atom can be of another element from one member to the next, as the one that binds comes first. Outside metals each face has its own zero, its vacuum level, so a change of binding energy between faces includes that of their potentials, and spectra wouldn't show it as it stands. Members can differ in their site and coverage, and their own records have the known errors."], "members": [{"member": "AlMe3", "note": "2p3/2 of Al in AlMe3, bonded to 3 C, and to O of the surface; its sort is unchecked against measurements", "r²SCAN": 77.78, "HSE06": 77.75, "PBEsol": 77.69}, {"member": "AlMe2Cl", "note": "2p3/2 of Al in AlMe2Cl, bonded to 2 C and Cl, and to O of the surface; its sort is unchecked against measurements", "r²SCAN": 78.36, "HSE06": 78.35, "PBEsol": 78.23}, {"member": "AlCl3", "note": "2p3/2 of Al in AlCl3, bonded to 3 Cl, and to O of the surface; its sort is unchecked against measurements", "r²SCAN": 80.18, "HSE06": 80.2, "PBEsol": 79.91}], "agreement": {"margin": 0.1, "all methods": {"on_each_member's_sign": {"agree": 3, "disagree": 0}, "on_each_pair's_order": {"agree": 3, "disagree": 0}}, "HSE06 against r²SCAN": {"on_each_member's_sign": {"agree": 3, "disagree": 0}, "on_each_pair's_order": {"agree": 3, "disagree": 0}, "mean_difference": -0.00667, "mean_absolute_difference_as_percent_of_the_mean_size": 0.0, "mean_absolute_difference_in_changes_between_members_as_percent_of_their_mean_size": 2.1}, "PBEsol against r²SCAN": {"on_each_member's_sign": {"agree": 3, "disagree": 0}, "on_each_pair's_order": {"agree": 3, "disagree": 0}, "mean_difference": -0.163, "mean_absolute_difference_as_percent_of_the_mean_size": 0.2, "mean_absolute_difference_in_changes_between_members_as_percent_of_their_mean_size": 7.5}}}, {"quantity": "shift of the named atom's line from the free molecule's, in eV", "methods_and_checks": ["Plane-wave PAW DFT in VASP 6.6.1, as the difference of total energies with and without a core hole, corrected on a surface for the hole's periodic images. Each functional takes the same structure, which r²SCAN+rVV10 in our DFT code relaxed, mostly from a learned potential's proposal. Each element's binding energies are tied to one measured line, so the functionals' agreement on their size shows little, and it's their changes between members that test them. The runs have a frozen core, and on our test molecules r²SCAN's 2p shifts of Al, Si, P and S were on average 6 to 7% larger than all-electron PySCF's, by up to 0.6 eV, and some metals' were off by as large a share or more. A small shift whose initial- and final-state parts nearly cancel can be off by a larger one. A member with unlike atoms of an element gives the sort that its note names. Unless the quantity names an element, that atom can be of another element from one member to the next, as the one that binds comes first. Outside metals each face has its own zero, its vacuum level, so a change of binding energy between faces includes that of their potentials, and spectra wouldn't show it as it stands. Members can differ in their site and coverage, and their own records have the known errors."], "members": [{"member": "AlMe3", "note": "2p3/2 of Al in AlMe3, bonded to 3 C, and to O of the surface; counted from free AlMe3's Al bonded to 3 C; its sort is unchecked against measurements", "r²SCAN": -1.56, "HSE06": -1.55, "PBEsol": -1.63}, {"member": "AlMe2Cl", "note": "2p3/2 of Al in AlMe2Cl, bonded to 2 C and Cl, and to O of the surface; counted from free AlMe2Cl's Al bonded to 2 C and Cl; its sort is unchecked against measurements", "r²SCAN": -2.09, "HSE06": -2.08, "PBEsol": -2.14}, {"member": "AlCl3", "note": "2p3/2 of Al in AlCl3, bonded to 3 Cl, and to O of the surface; counted from free AlCl3's Al bonded to 3 Cl; its sort is unchecked against measurements", "r²SCAN": -2.46, "HSE06": -2.44, "PBEsol": -2.5}], "agreement": {"margin": 0.1, "all methods": {"on_each_member's_sign": {"agree": 3, "disagree": 0}, "on_each_pair's_order": {"agree": 3, "disagree": 0}}, "HSE06 against r²SCAN": {"on_each_member's_sign": {"agree": 3, "disagree": 0}, "on_each_pair's_order": {"agree": 3, "disagree": 0}, "mean_difference": 0.0133, "mean_absolute_difference_as_percent_of_the_mean_size": 0.7, "mean_absolute_difference_in_changes_between_members_as_percent_of_their_mean_size": 1.1}, "PBEsol against r²SCAN": {"on_each_member's_sign": {"agree": 3, "disagree": 0}, "on_each_pair's_order": {"agree": 3, "disagree": 0}, "mean_difference": -0.0533, "mean_absolute_difference_as_percent_of_the_mean_size": 2.6, "mean_absolute_difference_in_changes_between_members_as_percent_of_their_mean_size": 3.3}}}, {"quantity": "C 1s binding energy from the clean face's vacuum level, in eV", "methods_and_checks": ["Plane-wave PAW DFT in VASP 6.6.1, as the difference of total energies with and without a core hole, corrected on a surface for the hole's periodic images. Each functional takes the same structure, which r²SCAN+rVV10 in our DFT code relaxed, mostly from a learned potential's proposal. Each element's binding energies are tied to one measured line, so the functionals' agreement on their size shows little, and it's their changes between members that test them. The runs have a frozen core, and on our test molecules r²SCAN's 2p shifts of Al, Si, P and S were on average 6 to 7% larger than all-electron PySCF's, by up to 0.6 eV, and some metals' were off by as large a share or more. A small shift whose initial- and final-state parts nearly cancel can be off by a larger one. A member with unlike atoms of an element gives the sort that its note names. Unless the quantity names an element, that atom can be of another element from one member to the next, as the one that binds comes first. Outside metals each face has its own zero, its vacuum level, so a change of binding energy between faces includes that of their potentials, and spectra wouldn't show it as it stands. Members can differ in their site and coverage, and their own records have the known errors."], "members": [{"member": "AlMe3", "note": "1s of C in AlMe3, bonded to 3 H and Al, and to Ti of the surface; its sort is unchecked against measurements", "r²SCAN": 288.61, "HSE06": 288.7, "PBEsol": 288.68}, {"member": "AlMe2Cl", "note": "1s of C in AlMe2Cl, bonded to 3 H and Al; the mean of 1 at 288.27 and 1 at 288.31 in r²SCAN; its sort is unchecked against measurements", "r²SCAN": 288.29, "HSE06": 288.36, "PBEsol": 288.36}], "agreement": {"margin": 0.1, "all methods": {"on_each_member's_sign": {"agree": 2, "disagree": 0}, "on_each_pair's_order": {"agree": 1, "disagree": 0}}, "HSE06 against r²SCAN": {"on_each_member's_sign": {"agree": 2, "disagree": 0}, "on_each_pair's_order": {"agree": 1, "disagree": 0}, "mean_difference": 0.08, "mean_absolute_difference_as_percent_of_the_mean_size": 0.0, "mean_absolute_difference_in_changes_between_members_as_percent_of_their_mean_size": 6.2}, "PBEsol against r²SCAN": {"on_each_member's_sign": {"agree": 2, "disagree": 0}, "on_each_pair's_order": {"agree": 1, "disagree": 0}, "mean_difference": 0.07, "mean_absolute_difference_as_percent_of_the_mean_size": 0.0, "mean_absolute_difference_in_changes_between_members_as_percent_of_their_mean_size": 0.0}}}, {"quantity": "shift from the substrate's own line, of a surface atom that the species has changed, in eV", "methods_and_checks": ["Plane-wave PAW DFT in VASP 6.6.1, as the difference of total energies with and without a core hole, corrected on a surface for the hole's periodic images. Each functional takes the same structure, which r²SCAN+rVV10 in our DFT code relaxed, mostly from a learned potential's proposal. Each element's binding energies are tied to one measured line, so the functionals' agreement on their size shows little, and it's their changes between members that test them. The runs have a frozen core, and on our test molecules r²SCAN's 2p shifts of Al, Si, P and S were on average 6 to 7% larger than all-electron PySCF's, by up to 0.6 eV, and some metals' were off by as large a share or more. A small shift whose initial- and final-state parts nearly cancel can be off by a larger one. A member with unlike atoms of an element gives the sort that its note names. Unless the quantity names an element, that atom can be of another element from one member to the next, as the one that binds comes first. Outside metals each face has its own zero, its vacuum level, so a change of binding energy between faces includes that of their potentials, and spectra wouldn't show it as it stands. Members can differ in their site and coverage, and their own records have the known errors."], "members": [{"member": "AlMe3", "note": "2p3/2 of surface Ti bonded to 5 O, and to C of the species; its own record has a doubt; its sort is unchecked against measurements. Its energy was slow to settle, probably as electrons drifted into a level that the hole pulls down, so every functional's value may include some or all of that transfer.", "PBEsol": -0.1}, {"member": "AlMe2Cl", "note": "2p3/2 of surface Ti bonded to 5 O, and to Cl of the species; its own record has a doubt; its sort is unchecked against measurements. Its energy was slow to settle, probably as electrons drifted into a level that the hole pulls down, so every functional's value may include some or all of that transfer.", "HSE06": -0.02, "PBEsol": -0.02}, {"member": "AlCl3", "note": "2p3/2 of surface Ti bonded to 5 O, and to Cl of the species; its sort is unchecked against measurements", "r²SCAN": -0.05, "HSE06": -0.09}]}, {"quantity": "Cl 2p3/2 binding energy from the clean face's vacuum level, in eV", "methods_and_checks": ["Plane-wave PAW DFT in VASP 6.6.1, as the difference of total energies with and without a core hole, corrected on a surface for the hole's periodic images. Each functional takes the same structure, which r²SCAN+rVV10 in our DFT code relaxed, mostly from a learned potential's proposal. Each element's binding energies are tied to one measured line, so the functionals' agreement on their size shows little, and it's their changes between members that test them. The runs have a frozen core, and on our test molecules r²SCAN's 2p shifts of Al, Si, P and S were on average 6 to 7% larger than all-electron PySCF's, by up to 0.6 eV, and some metals' were off by as large a share or more. A small shift whose initial- and final-state parts nearly cancel can be off by a larger one. A member with unlike atoms of an element gives the sort that its note names. Unless the quantity names an element, that atom can be of another element from one member to the next, as the one that binds comes first. Outside metals each face has its own zero, its vacuum level, so a change of binding energy between faces includes that of their potentials, and spectra wouldn't show it as it stands. Members can differ in their site and coverage, and their own records have the known errors."], "members": [{"member": "AlMe2Cl", "note": "2p3/2 of Cl in AlMe2Cl, bonded to Al, and to Ti of the surface; its sort is unchecked against measurements", "r²SCAN": 204.0, "HSE06": 204.03, "PBEsol": 203.99}, {"member": "AlCl3", "note": "2p3/2 of Cl in AlCl3, bonded to Al, and to Ti of the surface; its sort is unchecked against measurements", "r²SCAN": 204.48, "HSE06": 204.53, "PBEsol": 204.45}], "agreement": {"margin": 0.1, "all methods": {"on_each_member's_sign": {"agree": 2, "disagree": 0}, "on_each_pair's_order": {"agree": 1, "disagree": 0}}, "HSE06 against r²SCAN": {"on_each_member's_sign": {"agree": 2, "disagree": 0}, "on_each_pair's_order": {"agree": 1, "disagree": 0}, "mean_difference": 0.04, "mean_absolute_difference_as_percent_of_the_mean_size": 0.0, "mean_absolute_difference_in_changes_between_members_as_percent_of_their_mean_size": 4.2}, "PBEsol against r²SCAN": {"on_each_member's_sign": {"agree": 2, "disagree": 0}, "on_each_pair's_order": {"agree": 1, "disagree": 0}, "mean_difference": -0.02, "mean_absolute_difference_as_percent_of_the_mean_size": 0.0, "mean_absolute_difference_in_changes_between_members_as_percent_of_their_mean_size": 4.2}}}]}